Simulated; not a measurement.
{"formula": "MgNbRuIr", "space_group": "F-43m", "property": "Mössbauer parameters", "of": {"nucleus": "193Ir"}, "method": {"name": "r²SCAN", "program": "dft", "known_error": "In our tests its isomer shifts missed 7 measured ones by 0.12 mm/s on average, of a range of 2.5, but none was in an alloy."}, "notes": ["The parameters are for atoms at rest. They are calculated with harder PAW data than usual. Velocities are for the γ ray of 73 keV.", "The isomer shift is against Ir metal, from the density at the nucleus by a straight line that is fitted to the measured shifts of 7 sites. So few sites make the known error itself unsure, and five of them are complex ions, which we calculated in salts of our own choice.", "The values leave out spin–orbit coupling."], "values": {"sites": {"Ir": {"isomer_shift_mm_per_s": 0.89, "quadrupole_splitting_mm_per_s": 0}}}, "structure": {"cell": {"a": 6.244}, "sites": [["Mg", "4a", 0, 0, 0], ["Nb", "4b", 0.5, 0.5, 0.5], ["Ru", "4c", 0.25, 0.25, 0.25], ["Ir", "4d", 0.75, 0.75, 0.75]], "relaxed_in": "r²SCAN", "starting_structure": "a calculated one from the Open Quantum Materials Database"}, "ground_state": {"method": "r²SCAN", "program": "dft", "energy_above_hull_meV_per_atom": 0, "magnetic_order": "none"}, "notes_on_the_results": {"notes": ["By Löwdin's projections, Ir's d orbitals hold 8.11 electrons. These counts move charge from anions to cations, so they compare only between sites with like neighbours, and to about 0.03 electron.", "The remaining notes are on the crystal's structure and ground state.", "Spin–orbit coupling takes the ground state's density of states at the Fermi level from 0.03 to 0.00 per eV per atom."]}, "run_times": {"this_property": ["r²SCAN single point with electric field gradients, 2 runs (4 atoms, 800 eV cutoff): 39 s (19×19×19 k-mesh) and 75 s (25×25×25 k-mesh) on 4 vCPUs (AMD EPYC).", "r²SCAN single point (4 atoms, 15×15×15 k-mesh): 13 s on 4 vCPUs (AMD EPYC).", "Together these used 8.5 vCPU-minutes."]}}